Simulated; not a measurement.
{"film": "amorphous In–Ga–Zn oxide (In:Ga:Zn = 1:2:1)", "defect": "an oxygen vacancy", "method": "Plane-wave PAW DFT in VASP 6.6.1, with the potentials In_d, Ga_d_GW, Zn, O and H, at 450 eV, in a periodic amorphous cell of about 72 metal atoms, made self-consistent at the one k-point (¼, ¼, ¼). Each run begins with a rough one in PBEsol, which in a charged cell gives a BRMIX warning, as it starts from neutral atoms. Every run is a single point at a structure that r²SCAN relaxed in our DFT code, in a cell that a learned potential had quenched. A defect's structure is a minimum from a search about one site. It needn't be the lowest there, nor its charge the stable one. The cell has one defect for about 100 O, and a uniform background cancels any charge. Its O are matched to the perfect film's by the least movement, which also names any vacant site, and a distance from the defect is from the nearest of that site and its H. The O K edge is the absorption of X-rays by one O's 1s electron, in the dipole approximation, as the mean of three polarisations. The cell is made self-consistent, without spin, with a whole 1s electron or half of one taken from that O and from the cell, in the meta-GGA r²SCAN or LAK. With that density held, the empty levels are found at four special k-points. A line's energy is its level, plus the cost in total energy of the whole hole in the same functional, plus one constant for each method, which puts crystalline ZnO's highest peak at 537.6 eV, the median of seven published spectra, which span 1.1 eV. Lines are Gaussians, 1 eV wide at half height, and there are no vibrations or excitations of a second electron. Everything is for 528 to 548 eV. The edge is where the cross-section first reaches 0.25 Mb, the mean energy is weighted by it, and a peak is a maximum that stands out by 3% of the highest. An initial-state shift is the depth of r²SCAN's 1s level with no hole, less the mean in the perfect cell. For that, the levels of the half of the atoms that lie furthest from the defect are aligned with the perfect cell's. The O is the hydroxyl's, or at a vacancy the one within 4 Å whose level the vacancy changes most, up or down. It's compared with the O at the same site of the perfect film. A film's spectrum would be the mean over all its O. In, Ga and Zn count as bonded to O within 2.65, 2.35 and 2.5 Å, and to H within 2.45, 2.2 and 2.25, and H to O within 1.3.", "film's_making": "The film is modelled by 8 cubic, periodic and stoichiometric cells of 171 atoms, with no surface and no hydrogen of their own. A learned potential cooled each from a melt, at 10 K/ps from 1,900 to 700 K, at no pressure. r²SCAN relaxed the cells to zero pressure, though a cube keeps a shear stress of about 1 GPa, and aged them: it put a vacancy (neutral, and +2) or a proton at each O, or a hydride beside each metal atom, relaxed, undid that and relaxed again, and kept any form that was over 0.04 eV lower with no O–O or metal–metal bond. A wider search can still find lower ones. A sputtered or ALD film isn't made so, and its structure may differ.", "known_errors": "At three sites in r²SCAN with a whole hole, a 3×3×3 mesh in place of the four k-points changed the cross-section by 1% on average, and moved the edge and peaks by at most 0.1 eV, though a faint peak can come or go. No larger cell was tried, and no second code has repeated a spectrum.", "lab_check": "Six measured peaks of crystalline β-Ga₂O₃, In₂O₃ and Mg(OH)₂ were compared with our nearest ones. On the scale that we had fixed beforehand, from the highest peaks of ZnO and MgO, r²SCAN's with a whole hole were 1.0 eV off on average, or 30% of the peaks' spacing, which misses our bar of 15%. That matched different peaks of MgO, so after seeing the spectra we set the scale here on ZnO alone. On it the miss is 0.5 eV (15%) with a whole hole in either functional, which is no fresh test. Half a hole does as well on the oxides, but gives no separate first peak in the hydroxide. The heights weren't checked, and we found no measured spectrum of a film like these or of a defect.", "series": "O K edges: oxygen vacancies in amorphous In–Ga–Zn oxide (In:Ga:Zn = 1:2:1)", "cell": {"name": "cell 2, site 124", "atoms_with_no_defect": "In18 Ga36 Zn18 O99", "side_Å": 12.88, "film's_density_g/cm³": 5.66}, "charge": "0", "metals_about_the_vacant_site_in_the_perfect_film": "Ga2Zn", "atoms_within_4_Å_of_the_defect_or_described_below,_by_their_numbers_in_this_cell,_xyz_in_Å": "the vacant site: 0.00 0.00 0.00; Zn 64: 1.13 -0.41 -1.05; Ga 19: -1.37 -0.84 -0.12; Ga 47: 0.48 1.46 0.59; O 85: -0.91 2.52 0.01; O 167: -1.72 -1.65 1.53; O 97: 0.76 -2.64 0.71; O 120: 2.76 -0.82 0.06; O 123: -2.85 0.36 -0.23; O 84: 1.45 1.19 -2.31; Ga 43: 0.01 -2.01 2.36; O 91: 1.05 -1.88 -2.23; O 138: 2.15 2.27 0.16; O 105: -1.90 -2.15 -1.34; O 93: 0.85 2.19 2.26; O 157: -0.15 -0.39 3.24; Ga 50: -2.58 2.03 0.57; Ga 48: 2.60 -2.35 1.08; O 99: -2.28 1.84 2.40; Ga 46: 2.77 2.24 -1.56; In 2: -0.69 -2.37 -3.08; O 83: -1.20 2.76 -2.59", "O": "atom 83", "is": "the most changed O within 4 Å", "neighbours_(and_how_many_O_each_metal_has)": "Ga at 1.96 Å (5 O), In at 2.07 Å (5 O), In at 2.12 Å (6 O)", "from_the_defect_Å": 3.97, "in_the_perfect_film": "Ga at 1.89 Å (5 O), In at 2.10 Å (5 O), In at 2.18 Å (6 O)", "moved_from_there_Å": 0.35, "initial-state_shift_in_r²SCAN_eV": -0.7, "of_which_the_change_from_the_perfect_film_eV": -0.33, "absorption_in_the_perfect_film": {"cross-section_in_Mb_at_every_0.5_eV_from_528_eV": {"r²SCAN, whole hole": "0.00 0.00 0.00 0.00 0.02 0.10 0.20 0.28 0.39 0.58 0.94 1.20 1.13 0.78 0.57 0.64 0.67 0.59 0.47 0.41 0.41 0.41 0.46 0.53 0.56 0.54 0.54 0.58 0.57 0.53 0.52 0.51 0.49 0.47 0.43 0.41 0.40 0.40 0.39 0.37 0.34", "r²SCAN, half a hole": "0.00 0.00 0.00 0.01 0.04 0.12 0.23 0.33 0.41 0.54 0.73 1.06 1.25 0.98 0.83 0.86 0.85 0.74 0.62 0.55 0.49 0.49 0.54 0.60 0.63 0.63 0.67 0.69 0.64 0.61 0.62 0.61 0.57 0.54 0.52 0.48 0.47 0.48 0.46 0.42 0.37", "LAK, whole hole": "0.00 0.00 0.00 0.00 0.03 0.12 0.20 0.28 0.40 0.62 0.97 1.15 1.05 0.75 0.57 0.66 0.68 0.58 0.45 0.38 0.36 0.37 0.43 0.50 0.53 0.51 0.51 0.55 0.56 0.52 0.51 0.50 0.50 0.49 0.45 0.41 0.39 0.38 0.37 0.35 0.32"}, "peaks_in_eV_(and_Mb)": {"r²SCAN, whole hole": "533.6 (1.22), 535.8 (0.68), 541.7 (0.58)", "r²SCAN, half a hole": "533.9 (1.25), 541.4 (0.70)", "LAK, whole hole": "533.5 (1.16), 535.8 (0.70), 541.8 (0.57)"}, "edge_eV": {"r²SCAN, whole hole": 531.29, "r²SCAN, half a hole": 531.09, "LAK, whole hole": 531.31}, "mean_energy_eV": {"r²SCAN, whole hole": 538.63, "r²SCAN, half a hole": 538.8, "LAK, whole hole": 538.6}}, "absorption_with_the_defect": {"cross-section_in_Mb_at_every_0.5_eV_from_528_eV": {"r²SCAN, whole hole": "0.00 0.00 0.00 0.01 0.08 0.24 0.32 0.32 0.37 0.51 0.71 0.91 0.94 0.71 0.60 0.65 0.65 0.57 0.51 0.53 0.59 0.62 0.59 0.61 0.62 0.62 0.68 0.70 0.61 0.52 0.48 0.41 0.33 0.29 0.30 0.34 0.36 0.35 0.33 0.32 0.32", "r²SCAN, half a hole": "0.00 0.00 0.00 0.03 0.13 0.25 0.32 0.38 0.46 0.53 0.63 0.85 0.93 0.79 0.76 0.78 0.78 0.68 0.64 0.66 0.69 0.67 0.69 0.73 0.74 0.77 0.83 0.82 0.75 0.70 0.61 0.49 0.40 0.38 0.40 0.42 0.41 0.39 0.37 0.36 0.35", "LAK, whole hole": "0.00 0.00 0.00 0.02 0.12 0.26 0.30 0.30 0.36 0.51 0.71 0.90 0.90 0.68 0.60 0.68 0.67 0.57 0.50 0.51 0.55 0.58 0.55 0.57 0.58 0.57 0.63 0.68 0.61 0.52 0.47 0.41 0.35 0.31 0.33 0.36 0.35 0.34 0.31 0.31 0.31"}, "peaks_in_eV_(and_Mb)": {"r²SCAN, whole hole": "533.8 (0.96), 535.7 (0.67), 538.4 (0.62), 541.3 (0.71), 546.1 (0.36)", "r²SCAN, half a hole": "533.8 (0.94), 535.8 (0.80), 541.2 (0.84), 545.7 (0.42)", "LAK, whole hole": "533.7 (0.93), 535.7 (0.69), 541.4 (0.68), 545.6 (0.36)"}, "edge_eV": {"r²SCAN, whole hole": 530.54, "r²SCAN, half a hole": 530.49, "LAK, whole hole": 530.45}, "mean_energy_eV": {"r²SCAN, whole hole": 538.47, "r²SCAN, half a hole": 538.64, "LAK, whole hole": 538.45}}, "change_from_the_perfect_film_eV": {"edge": {"r²SCAN, whole hole": -0.76, "r²SCAN, half a hole": -0.6, "LAK, whole hole": -0.86}, "mean energy": {"r²SCAN, whole hole": -0.17, "r²SCAN, half a hole": -0.15, "LAK, whole hole": -0.15}}, "run_times": ["r²SCAN ground state, with core levels and field gradients, in VASP, 2 runs (170 to 171 atoms): 745 to 886 s each on 16 vCPUs (AMD EPYC).", "r²SCAN single point with a core hole, and its absorption at that density, in VASP, 2 runs (170 to 171 atoms): 1,789 to 2,356 s each on 16 vCPUs (AMD EPYC, Intel Xeon).", "r²SCAN single point with half a core hole, and its absorption at that density, in VASP, 2 runs (170 to 171 atoms): 2,130 to 2,404 s each on 16 vCPUs (AMD EPYC, Intel Xeon).", "LAK single point with a core hole, and its absorption at that density, in VASP, 2 runs (170 to 171 atoms): 1,867 to 2,470 s each on 16 vCPUs (AMD EPYC).", "LAK ground state, with core levels and field gradients, in VASP, 2 runs (170 to 171 atoms): 517 to 613 s each on 16 vCPUs (AMD EPYC)."]}